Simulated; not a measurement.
{"formula": "BaPdZn2Ga", "space_group": "Imm2", "property": "Bader charges", "method": {"name": "r²SCAN, with Bader's analysis of the density", "program": "our DFT code", "known_error": "In our tests on over 100 crystals, our DFT code's and VASP's mean charges of an element differed by 0.01 e in the median, and by about 0.3 e at most, in perchlorates, where our DFT code's match a calculation with all the electrons."}, "notes": ["A Bader charge is not an oxidation state: in a salt it's usually smaller, and in an alloy it also counts how the atoms share the space.", "Our own script averages the atoms' charges, and gives any maximum of the density on a bond between two like atoms of a non-metal or metalloid to those atoms.", "Electrons between the atoms, as in an electride, count as an atom's unless the density has a maximum there."], "values": {"mean_charges_e": {"Ba": 1.26, "Pd": -0.76, "Zn": -0.15, "Ga": -0.19}, "mean_basin_volumes_Å3": {"Ba": 26.2, "Pd": 23.3, "Zn": 19.0, "Ga": 21.0}}, "structure": {"cell": {"a": 4.535, "b": 4.524, "c": 10.584}, "sites": [["Ba", "2a", 0, 0, 0], ["Pd", "2b", 0, 0.5, 0.2472], ["Zn", "2a", 0, 0, 0.3642], ["Zn", "2b", 0, 0.5, 0.7489], ["Ga", "2a", 0, 0, 0.6369]], "relaxed_in": "r²SCAN", "starting_structure": "a calculated one from the Alexandria database"}, "ground_state": {"method": "r²SCAN", "program": "our DFT code", "energy_above_hull_meV_per_atom": 70, "magnetic_order": "none"}, "run_times": {"this_property": ["Our DFT code, r²SCAN single point with Bader charges (5 atoms, 864 k-points): 23 s on 4 vCPUs (AMD EPYC)."]}}